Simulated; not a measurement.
{"formula": "Rb2UIBr5", "space_group": "Cm", "property": "electric field gradients and quadrupole couplings", "method": {"name": "r²SCAN+U (U = 1 eV on uranium)", "program": "dft", "known_error": "In our tests on 74 crystals, none a known magnet or with a U, 83 quadrupole couplings lay typically 10% from the measured ones, but small ones can be far off, and in four salts with nearly degenerate d orbitals Fe's Mössbauer splittings were mostly 1.6 to 3 times too large."}, "notes": ["The gradients are for atoms at rest. Vzz is the tensor's principal value of largest size. A coupling is the size of eQVzz/h, for the isotope's tabulated quadrupole moment Q (Stone, IAEA, INDC(NDS)-0833, 2021). A site's number counts its element's sites in the structure's order.", "Spin–orbit coupling is left out, which can move the gradients at and beside U and I. In our tests it moved some heavy elements' by next to nothing, and Bi's in Bi₂Se₃ by over half.", "The gradients are those of the magnetic state, whose order, uneven filling of the orbitals or slight distortion can give a site a gradient or an asymmetry that the structure's symmetry forbids. Where it makes a site's atoms differ, the largest is given. An NQR line leaves out the hyperfine field of that order, which would split it.", "The remaining notes are on the crystal's structure and ground state.", "The ground state's moments on uranium are the spins alone, without the orbital moments that spin–orbit coupling brings. The real moments on uranium, and their order, may be quite different, or they may vanish.", "In our tests on UO₂, CeO₂ and CeF₃, the gap in r²SCAN+U was about 1 to 3 eV too narrow (against the measured gaps in Chen and Kaltsoyannis, J. Phys. Chem. C 126, 11426, 2022; Lukens et al., Chemical Science, 2023; and Itoh et al., Journal of Luminescence, 2009).", "With spin–orbit coupling a gap in r²SCAN+U is usually too narrow, so it needn't be nearer the real one than the gap without.", "r²SCAN+U can choose the wrong magnetic order, or give one to a crystal that really has none."], "caution": "The crystal's structure or ground state is in some doubt; see the notes after the results.", "structure": {"cell": {"a": 13.94, "b": 7.809, "c": 8.02, "beta": 124.63}, "sites": [["Rb", "2a", 0, 0, 0], ["Rb", "2a", 0.4888, 0, 0.4414], ["U", "2a", 0.2412, 0, 0.7288], ["I", "2a", 0.5015, 0, 0.913], ["Br", "2a", 0.0028, 0, 0.5619], ["Br", "4b", 0.2058, 0.2482, 0.4499], ["Br", "4b", 0.2839, 0.2492, 0.0119]], "relaxed_in": "r²SCAN+U (U = 1 eV on uranium)", "starting_structure": "a calculated one from the Alexandria database"}, "values": {"sites": {"Rb1": {"Vzz_1e21_V_per_m2": 0.91, "asymmetry": 0.2, "isotope": "87Rb", "quadrupole_coupling_size_MHz": 2.93, "highest_NQR_line_MHz": 1.48}, "Rb2": {"Vzz_1e21_V_per_m2": -0.76, "asymmetry": 0.0, "isotope": "87Rb", "quadrupole_coupling_size_MHz": 2.46, "highest_NQR_line_MHz": 1.23}, "U": {"Vzz_1e21_V_per_m2": null}, "I": {"Vzz_1e21_V_per_m2": 11.2, "asymmetry": 0.2, "isotope": "127I", "quadrupole_coupling_size_MHz": 187, "highest_NQR_line_MHz": 55.6}, "Br1": {"Vzz_1e21_V_per_m2": 6.59, "asymmetry": 0.11, "Vzz_axis": "towards a neighbouring U", "isotope": "79Br", "quadrupole_coupling_size_MHz": 49.2, "highest_NQR_line_MHz": 24.7}, "Br2": {"Vzz_1e21_V_per_m2": 6.09, "asymmetry": 0.02, "Vzz_axis": "towards a neighbouring U", "isotope": "79Br", "quadrupole_coupling_size_MHz": 45.5, "highest_NQR_line_MHz": 22.7}, "Br3": {"Vzz_1e21_V_per_m2": 6.36, "asymmetry": 0.13, "Vzz_axis": "towards a neighbouring U", "isotope": "79Br", "quadrupole_coupling_size_MHz": 47.5, "highest_NQR_line_MHz": 23.8}}}, "ground_state": {"method": "r²SCAN+U", "program": "dft", "energy_above_hull_meV_per_atom": 8, "magnetic_order": "ferromagnetic", "kind_of_order_is_decided_in_this_method": false}, "notes_on_the_results": {"notes": ["In 10²¹ V/m², Vzz comes out as +5.99 (asymmetry 0.05) at U. That isn't given as a value, since the f shell may be partly filled, and this calculation can't be relied on for which of its orbitals are filled.", "By Löwdin's projections, Br1's p orbital along the axis of Vzz holds 1.73 electrons, and the two across it 1.85 each on average; Br2's p orbital along the axis of Vzz holds 1.73 electrons, and the two across it 1.85 each on average; Br3's p orbital along the axis of Vzz holds 1.73 electrons, and the two across it 1.85 each on average. These counts move charge from anions to cations, so they compare only between sites with like neighbours, and to about 0.03 electron. In our tests an imbalance of under 0.2 electron followed the gradient poorly.", "The remaining notes are on the crystal's structure and ground state.", "The crystal's relaxation moved far from the starting structure.", "The crystal's relaxation began in space group I4mm with 9 atoms in the primitive cell, and didn't keep that symmetry.", "The magnetic order is undecided, since the lowest states are too close to rank with confidence. The spins lie 7.8 Å or more apart and hardly couple, so they would be paramagnetic at all but the lowest temperatures.", "The gap depends on the order: in r²SCAN+U and on the same k-points, another state, with opposed spins and no net moment, has a gap that is 0.09 eV wider.", "The electrons with a U may settle in several states, and this is the lowest that a search found in this cell. An order of f orbitals can distort a crystal far more here than it really does."]}, "run_times": {"this_property": ["r²SCAN+U single point with electric field gradients (9 atoms, 128 k-points, spin-polarised): 68 s on 16 vCPUs (Intel Xeon).", "r²SCAN+U single point (9 atoms, 128 k-points, spin-polarised): 66 s on 16 vCPUs (Intel Xeon).", "Together these used 36 vCPU-minutes."]}}